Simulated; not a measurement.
{"film": "amorphous In–Zn oxide (In:Zn = 1:3)", "defect": "an oxygen vacancy", "series": "Oxygen vacancies in amorphous In–Zn oxide (In:Zn = 1:3), from site to site", "method": "Plane-wave PAW DFT in our DFT code, at the one k-point (¼, ¼, ¼) and at the film's own fixed lattice. r²SCAN found the structures, with the middle of a smooth cutoff at 330 eV in the searches and then at 540 eV. HSE06, DD-PBE0 and HISS are single points at those structures, at 510 eV. DD-PBE0 has 1/ε∞ = 0.252 of exact exchange, by the film's calculated ε∞, and HISS is a double range-separated hybrid. An even number of electrons was relaxed without spin, and then tested for a lower magnetic state in r²SCAN, but in the hybrids only at saddles with a narrow gap. \"HSE06, relaxed\" is no single point, but has each structure converged again in HSE06. At each charge DFT relaxed starting structures about the site, and for a full shell that stayed there a learned potential proposed more. The lowest form at the site was taken, which needn't be the lowest in the cell. Where hops were searched, it then settled, step by step, into any lower minimum that it reaches with its electrons kept, either over less than 0.2 eV or, if that minimum is no hop away, by a way no higher than its lowest hop. Values are for the settled form unless they say otherwise. A vacancy lies at that O site of the perfect film which is left over when all O are matched to those by the least movement, so it can move while trapped electrons stay on some of the same metals. An ionised one often settles at another site, and its main level then includes that move. Annealing, which wasn't done, would let an ionised one find lower sites and the glass close up further about it, and so raise its levels. A formation energy has the Fermi level at the conduction edge, counts O from ½O₂ and H from ½H₂ at rest, and has Kumagai and Oba's correction for a charge's images. A level (q/q′) is the Fermi level at which those charges tie. Levels are counted from the same method's conduction edge in the perfect cell, with its atoms at rest, so a negative one is in the gap and a positive one in the band. That edge is at Γ, from a 2×2×2 mesh. Electrons that spread over more than a quarter of the atoms are the band's, and give no value. Atoms' shares and charges, lengths and harmonic wavenumbers are r²SCAN's. A free energy adds the ideal gas and three modes for each atom that comes or goes, and no other change in the film's vibrations or edges. To see whether the glass itself had relaxed, each full shell's form was undone, with any missing O put back in the best of up to 25 holes. A form one hop away wasn't, and may include such a gain. It's the end of one of the lowest few hops, and others may end lower. In, Ga and Zn count as bonded to O within 2.65, 2.35 and 2.5 Å, and to H within 2.45, 2.2 and 2.25. A bond to O is broken or made if it passes that by 0.15 Å on both sides. Coordinates are in Å from the O, the vacant site, the H or the middle of two H.", "film's_making": "The film is modelled by 7 cubic, periodic and stoichiometric cells of 153 atoms, with no surface and no hydrogen of their own. A learned potential cooled each from a melt, at 30 K/ps from 1,900 to 700 K, at no pressure. Most compositions were cooled more slowly, but those like this one then tend to crystallise. 3 more of this film's cells were dropped for beginning to crystallise. r²SCAN relaxed the cells to zero pressure, though a cube keeps a shear stress of about 1 GPa, and aged them: it put a vacancy (neutral, and +2) or a proton at each O, or a hydride beside each metal atom, relaxed, undid that and relaxed again, and kept any form that was over 0.04 eV lower with no O–O or metal–metal bond. A wider search can still find lower ones. A sputtered or ALD film isn't made so, and its structure may differ.", "known_errors": "At 34 sites r²SCAN's search was repeated with twice the effort and another seed. Of their 60 forms, 49 kept their energy within 0.05 eV. Seven came out lower, by up to 0.4 eV (about 30% of r²SCAN's gap), and four higher, by up to 0.75. Forms in five compositions were relaxed again in cells eight times as large, in r²SCAN at the lower cutoff and with no new search. Some bare vacancies then gave their electrons to the band, and fell by 0.4 to 1.5 eV (30% of r²SCAN's gap or more), so the small cell can hold forms that a film wouldn't. They were all three neutral ones whose filled level lay within 0.3 eV of the conduction edge, three of 13 from there to 0.7, and seven of nine at +1 within 0.6, but none of 13 deeper forms. With electrons kept at the defect, 39 levels moved by 0.05 eV (root mean square; 4% of that gap), and 81 formation energies by 0.06, but 20 others, in which more than five atoms move over 0.5 Å, by 0.18 (15%). At the same structures, 16 r²SCAN levels differed in VASP by 0.04 eV, and 40 formation energies by 0.07 (root mean squares; 3 and 5% of the gap). From each method's conduction edge, 29 levels lay on average 0.57 eV higher in r²SCAN than in the RPA with G₀W₀'s edge, and 0.40 higher in HSE06 (19 and 14% of G₀W₀'s gap). DD-PBE0's and HISS's differed from the RPA's by 2 and 5% of it (root mean squares), though their gaps are 17% wider. Where the ionised vacancy barely stays at its site, how far it settles depends on the search. ", "lab_check": "We found no measured thermodynamic level or formation energy of this defect in an amorphous film, so those and their trends with composition are unchecked. In crystalline ZnO, each method makes the vacancy deep, with no stable +1 charge, as is observed. Its filled level's depth there was 32% (1.0 eV) less than its absorption peak's energy in HSE06, which misses our bar of 0.8 eV, and 9 to 11% less in DD-PBE0 and HISS. With no bar set, 53 neutral vacancies' filled levels in amorphous InGaZnO₄ were compared with the mean optical depths of states in two sorts of transistor, which were put down to vacancies only by comparison with DFT. On average HSE06's were 17 and 31% too shallow, DD-PBE0's 36 and 13% too deep, and HISS's within 15%. HSE06's gap of amorphous InGaZnO₄ is 21% under measured ones, and DD-PBE0's and HISS's are 8 to 9% over.", "cell": {"atoms": "In18 Zn54 O81", "side_Å": 12.46, "film's_density_g/cm³": 6.03}, "site": "cell 6, site 104 (Zn4), an O that was chosen at random, apart from its cell's others", "that_O_in_the_perfect_film": {"its_metals_(and_how_many_O_each_has)": "Zn at 1.92 Å (3 O), Zn at 1.96 Å (4 O), Zn at 1.99 Å (4 O), Zn at 2.02 Å (4 O)", "Bader_charge_e": -1.28, "electron's_potential_energy_over_the_mean_at_O_eV": 0.11, "atoms_within_3.5_Å_xyz": "O 0.00 0.00 0.00; Zn 0.09 1.62 1.02; Zn -1.59 -0.39 -1.08; Zn -0.36 -1.34 1.42; Zn 1.81 0.46 -0.78; O 0.11 -2.98 0.38; O -0.41 3.00 -0.16; O 2.09 -1.08 -1.90; O -3.01 0.38 0.05; O 2.88 0.83 0.81; O -1.93 1.38 -2.06; O -1.83 -0.55 2.53; Zn 1.62 -2.61 -0.91; O 1.25 -1.56 2.53; O 1.60 1.79 -2.16; O 0.22 1.45 2.89; O -1.83 -2.24 -1.65; Zn -0.23 2.16 -2.64; In -2.44 2.47 -0.29"}, "cell's_gap_eV": {"r²SCAN": 0.94, "HSE06": 2.08, "DD-PBE0": 2.78, "HISS": 2.96, "HSE06, relaxed": 2.11}, "calculated_static_permittivity_in_the_correction": 13.3, "charges": [{"charge": "+2", "starting_structures": "29, of which 4 went to another place or bonding", "film's_change": {"furthest_move": "Zn by 1.32 Å", "move_over_0.5_Å": "7 Zn, 6 O and 1 In", "bonds_broken": "1 In–O and 5 Zn–O", "bonds_made": "2 In–O and 10 Zn–O"}, "atoms_within_3.5_Å_xyz": "Zn -0.87 -0.97 -0.77; O 1.01 -0.62 -1.44; Zn 0.53 1.56 0.91; O -2.28 0.14 -0.02; O 2.40 0.90 0.77; O -0.03 -2.69 0.35; O -0.29 2.69 -0.40; Zn -0.69 -1.83 1.99; Zn 2.59 0.72 -1.18; Zn 1.60 -2.39 -0.94; O 0.21 1.29 2.76; Zn -0.04 2.28 -2.48; In -2.37 2.43 -0.24; O -2.02 -0.62 2.74; O -1.80 -2.40 -1.74", "formation_energy_eV": {"r²SCAN": 2.14, "HSE06": 2.48, "DD-PBE0": 3.13, "HISS": 3.91, "HSE06, relaxed": 2.51}, "of_which_the_images'_correction_in_r²SCAN_eV": 0.41, "a_lower_form_one_hop_away": {"hop": "the vacancy moves", "barrier_in_r²SCAN_eV": 0.41, "formation_energy_eV": {"r²SCAN": 1.57, "HSE06": 1.8, "DD-PBE0": 2.43, "HISS": 2.86, "HSE06, relaxed": 1.83}}}, {"charge": "+1", "starting_structures": "5, of which 5 gave electrons to the conduction band", "no_form": "r²SCAN found none here, and the hybrids weren't tried."}, {"charge": "0", "starting_structures": "35, of which 11 gave electrons to the conduction band", "trapped_electrons": {"of_the_highest_filled_level": "Zn with 2 O has 20% (and gains 0.59 e), Zn with 3 O has 16% (and gains 0.35 e)", "closest_of_those_metals": "Zn–Zn at 2.53 Å, against 3.36 in the perfect film"}, "film's_change": {"furthest_move": "O by 1.36 Å", "move_over_0.5_Å": "3 O, 5 Zn and 2 In", "bonds_broken": "1 In–O and 3 Zn–O", "bonds_made": "3 In–O and 5 Zn–O"}, "atoms_within_3.5_Å_xyz": "Zn 0.28 0.92 0.64; Zn -1.15 -0.72 -0.64; Zn -0.67 -1.76 1.75; O 2.38 0.81 0.80; O -0.38 2.65 -0.45; O -2.76 0.29 -0.07; O 0.16 1.31 2.60; O 2.13 -0.89 -1.80; O 0.10 -2.94 0.37; Zn 2.66 0.92 -1.11; Zn 1.59 -2.43 -0.86; O -1.81 -2.28 -1.62; O -2.08 -0.63 2.57; Zn -0.01 2.32 -2.46", "trapped_electrons'_Kohn–Sham_level_eV": {"r²SCAN": -0.13, "HSE06": -0.62, "DD-PBE0": -1.27, "HISS": -1.01, "HSE06, relaxed": -0.69}, "formation_energy_eV": {"r²SCAN": 3.24, "HSE06": 3.21, "DD-PBE0": 3.24, "HISS": 3.95, "HSE06, relaxed": 3.21}}], "level_(+2/0)_from_the_conduction_edge_eV": {"r²SCAN": 0.55, "HSE06": 0.36, "DD-PBE0": 0.05, "HISS": 0.02, "HSE06, relaxed": 0.35}, "that_level_with_the_lower_forms_one_hop_away_eV": {"r²SCAN": 0.83, "HSE06": 0.71, "DD-PBE0": 0.4, "HISS": 0.55, "HSE06, relaxed": 0.69}, "stable_charge_at_the_conduction_edge,_before_any_hop": {"r²SCAN": "+2", "HSE06": "+2", "DD-PBE0": "+2", "HISS": "+2", "HSE06, relaxed": "+2"}, "those_methods_agree_on_it": true, "notes": ["At charge +2, the film doesn't go back once the defect is undone, but in r²SCAN stays 0.59 eV over where it began.", "At charge 0, in r²SCAN, the highest filled level lies over the conduction edge or within 0.3 eV of it, so in a larger cell the band may take its electrons.", "At charge 0, r²SCAN's search found a way under 0.2 eV high on which it gives electrons to the conduction band.", "At charge 0, the film doesn't go back once the defect is undone, but in r²SCAN stays 0.15 eV over where it began."], "note_on_the_runs": "A run of rough relaxations has up to four, with the time of all and the steps of the longest.", "run_times": ["rough r²SCAN relaxations of a search, in our DFT code, 42 runs (152 to 153 atoms): 47 to 678 s each on 8 vCPUs (AMD EPYC, Intel Xeon).", "relaxations with a learned potential, and not DFT, 2 runs (152 atoms): 5 to 7 s each on one shared H100.", "r²SCAN relaxation and single point, in our DFT code, 5 runs (152 to 153 atoms): 176 to 309 s each on 8 vCPUs (AMD EPYC, Intel Xeon).", "single points in HSE06, DD-PBE0, HISS, with the search for lower states, in our DFT code, 3 runs (152 to 153 atoms): 32 to 37 s each on one H200.", "HSE06 relaxation and single point, in our DFT code, 3 runs (152 to 153 atoms): 17 to 22 s each on one H200.", "rough r²SCAN relaxations of a search, in our DFT code, 2 runs (152 atoms): 182 to 282 s each on 4 vCPUs (AMD EPYC, Intel Xeon).", "the molecule O₂ in each method, in our DFT code (2 atoms): 72 s on one H200.", "r²SCAN force constants by finite differences, in our DFT code (153 atoms): 254 s on 8 vCPUs (AMD EPYC).", "single points in r²SCAN, HSE06, DD-PBE0, HISS, with the search for lower states, in our DFT code (153 atoms): 91 s on one H200.", "single points in HSE06, with the search for lower states, in our DFT code (153 atoms): 29 s on one H200."]}